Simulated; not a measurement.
{"formula": "Li2LaTcN4", "space_group": "Pmn2_1", "property": "band gap", "method": {"name": "HSE06, without phonons or spin–orbit coupling, but for the values that name the coupling", "program": "dft", "known_error": "In our tests on 150 semiconductors to which it gave 1 to 4 eV, HSE06 missed the measured gap by 0.3 eV on average, and was up to about 1 eV too narrow in ionic ones."}, "notes": ["HSE06's band edges were sought on its k-mesh, at points where the ground state's bands lie at or near their edges, and where its own levels pointed to a narrower gap. So a place that symmetry doesn't fix is usually taken from those bands, and is only rough.", "Coordinates of k are in the reciprocal axes of the conventional cell."], "structure": {"cell": {"a": 7.673, "b": 5.203, "c": 5.177}, "sites": [["Li", "4b", 0.2464, 0.2089, 0], ["La", "2a", 0, 0.2279, 0.4962], ["Tc", "2a", 0, 0.7, 0.0113], ["N", "2a", 0, 0.356, 0.9638], ["N", "2a", 0, 0.735, 0.3578], ["N", "4b", 0.1928, 0.8417, 0.8748]], "relaxed_in": "r²SCAN", "starting_structure": "a calculated one from the Alexandria database"}, "values": {"band_gap_eV": 2.85, "gap_type": "indirect", "valence_top_at": "zone-boundary point k = (0, 0.5, 0)", "conduction_bottom_at": "near k = (0, 0.5, 0.39)", "least_direct_gap_eV": 2.94, "least_direct_gap_at": "near k = (0, 0.5, 0.33)", "band_gap_with_spin_orbit_eV": 2.85}, "ground_state": {"method": "r²SCAN", "program": "dft", "energy_above_hull_meV_per_atom": 0, "band_gap_eV": 2.2, "magnetic_order": "none"}, "notes_on_the_results": {"notes": ["Spin–orbit coupling doesn't change the gap in r²SCAN on this structure, and so is taken not to change HSE06's."]}, "run_times": {"this_property": ["HSE06 single point with band energies (16 atoms, 54 k-points, bands at 8 k-points): 23 s on 16 vCPUs (Intel Xeon).", "r²SCAN+SOC single point with band energies (16 atoms, 54 k-points, with a search for the band edges over many further k-points): 79 s on 16 vCPUs (AMD EPYC).", "Together these used 27 vCPU-minutes.", "Of these, the runs added for a study of the band edges with spin–orbit coupling (methods run: r²SCAN+SOC) used 21 vCPU-minutes.", "A calculation may also rest on runs that weren't added for it."]}}